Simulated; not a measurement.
{"formula": "Tl2CdUBr8", "space_group": "P2/m", "property": "relaxed structure and formation energy", "method": {"name": "r²SCAN+U (U = 1 eV on uranium)", "program": "dft", "known_error": "On oxides and halides of Ce and uranium in our tests, it missed measured formation enthalpies by 0.04 eV per atom on average."}, "notes": ["A learned potential took the relaxation's first steps, and DFT finished it. No distortion of lower symmetry was looked for, except any that an order of spins or orbitals brings, so the crystal may be unstable against one.", "The values with spin–orbit coupling rest on a further run, with no atom moved and the spins started along c. All the others leave it out.", "The hull is built from a list of measured and predicted phases of these elements, in the same method. Most of those were relaxed by a learned potential and then loosely by DFT, which in a few left the potential's cell as it was.", "The energies of the metals with a U, and of O₂, F₂ and Cl₂, each have a shift that is fitted to measured formation enthalpies.", "A label such as Br1 counts that element's sites, in the structure's order.", "Our list of phases has no other structure of this formula, so none was compared.", "The moments on uranium are the spins alone, without the orbital moment, which opposes the spin and is usually as large or larger. The real moments on uranium, and their order, may be quite different, or they may vanish.", "Uranium has no stable isotope, so this crystal is radioactive.", "The formation energy isn't corrected for spin–orbit coupling.", "In our tests on UO₂, CeO₂ and CeF₃, the gap in r²SCAN+U was about 1 to 3 eV too narrow (against the measured gaps in Chen and Kaltsoyannis, J. Phys. Chem. C 126, 11426, 2022; Lukens et al., Chemical Science, 2023; and Itoh et al., Journal of Luminescence, 2009).", "r²SCAN+U can choose the wrong magnetic order, or give one to a crystal that really has none."], "caution": "Some of these results are doubtful; see the notes after them.", "values": {"formation_energy_eV_per_atom": -1.233, "energy_above_hull_meV_per_atom": 70, "band_gap_eV": 1.59, "gap_is_direct": false, "least_direct_gap_eV": 1.62, "density_g_per_cm3": 5.17, "volume_Å3_per_atom": 37.44, "magnetic_order": "ferromagnetic", "kind_of_order_is_decided_in_this_method": false, "net_moment_μB_per_formula_unit": 2.0, "band_gap_with_spin_orbit_eV": 1.54, "dimensions_of_bonding": 3, "is_polar": false, "nearest_neighbours_Å": {"Cd–Br": 2.56, "U–Br": 2.77, "Tl–Br": 3.25}, "neighbours": {"Tl": "6 Br (2 at 3.25, 2 at 3.28 and 2 at 3.39 Å) [TlBr₆ octahedron, angles 83 to 101°]", "Cd": "6 Br (2 at 2.56 and 4 at 3.03 Å, the nearest two 180° apart) [CdBr₆ octahedron, uneven bonds, angles 79 to 101°]", "U": "6 Br (2 at 2.77 and 4 at 2.82 Å) [UBr₆ octahedron]", "Br1": "1 Cd at 2.56 Å and 2 Tl at 3.25 Å", "Br2": "1 U at 2.77 Å and 2 Tl at 3.28 Å", "Br3": "1 U at 2.82 Å, 1 Cd at 3.03 Å and 1 Tl at 3.39 Å"}, "lowest_mixture_of_other_formulas": [{"formula": "Tl2UBr6", "space_group": "P2_1/c", "share_of_atoms": 0.75, "formation_energy_eV_per_atom": -1.382, "structure_is_from": "Alexandria"}, {"formula": "CdBr2", "space_group": "P6_3mc", "share_of_atoms": 0.25, "formation_energy_eV_per_atom": -1.066, "structure_is_from": "the Materials Project"}], "energy_above_that_mixture_meV_per_atom": 70}, "structure": {"cell": {"a": 7.047, "b": 8.747, "c": 7.299, "beta": 93.06}, "sites": [["Tl", "2i", 0, 0.2352, 0], ["Cd", "1g", 0.5, 0, 0.5], ["U", "1h", 0.5, 0.5, 0.5], ["Br", "2m", 0.3063, 0, 0.1927], ["Br", "2n", 0.2883, 0.5, 0.169], ["Br", "4o", 0.266, 0.2666, 0.6283]], "relaxed_in": "r²SCAN+U (U = 1 eV on uranium)", "before_relaxation": {"source": "a calculated one from the Alexandria database", "space_group": "P2/m", "cell": {"a": 7.054, "b": 8.994, "c": 7.39, "beta": 93.66}, "sites": [["Tl", "2i", 0, 0.2403, 0], ["Cd", "1g", 0.5, 0, 0.5], ["U", "1h", 0.5, 0.5, 0.5], ["Br", "2m", 0.3006, 0, 0.1963], ["Br", "2n", 0.2854, 0.5, 0.1704], ["Br", "4o", 0.2719, 0.2725, 0.6283]]}}, "notes_on_the_results": {"notes": ["Through its 6 Br, Tl shares edges with 2 Tl, and corners with 4 Cd and 4 U. Through its 6 Br, Cd shares edges with 2 U, and corners with 8 Tl. Through its 6 Br, U shares edges with 2 Cd, and corners with 8 Tl.", "The formation energy is relative to hcp Tl, hcp Cd, uranium's fitted energy and solid Br₂.", "The magnetic order is undecided, since the lowest states are too close to rank with confidence. The spins lie 7.0 Å or more apart and hardly couple, so they would be paramagnetic at all but the lowest temperatures.", "The gap depends on the order: in r²SCAN+U and on the same k-points, another state, with opposed spins and no net moment, has a gap that is 0.06 eV wider.", "Occupations of the f shells' natural orbitals, out of 1 for each spin, with U = 1 eV on uranium: U, majority 1.00 × 2, 0.17, 0.14, 0.07, 0.04 × 2 and minority 0.09, 0.08 × 2, 0.04 × 2, 0.02, 0.00. These 5f orbitals are found without spin–orbit coupling, which would mix them, so the real states are combinations of them.", "The electrons with a U may settle in several states, and this is the lowest that a search found in this cell.", "The band gap is indirect, from Γ to the zone-boundary point k = (0, 0.5, 0.5). Both edges of the gap belong to the majority spin. The least direct gap within one spin lies at the zone-boundary point k = (0.5, 0.5, 0). Here k is in the reciprocal axes of the conventional cell."]}, "run_times": {"relaxation_and_ground_state": ["The learned potential PET-OMat, first guess at the structure, which DFT may not use (12 atoms): 10 s on 4 vCPUs (AMD EPYC).", "r²SCAN+U single point, 14 runs: from 19 s (12 atoms, 16 k-points, light settings) to 2.3 min (12 atoms, 24 k-points, spin-polarised) on 4 vCPUs (Intel Xeon), summing to 14 min.", "r²SCAN+U search for the lowest filling of the orbitals, 2 runs (12 atoms, 8 k-points, spin-polarised, light settings): 37 s to 2.5 min each on 4 vCPUs (Intel Xeon).", "r²SCAN+U relaxation, 4 runs (spin-polarised): from 1.7 min (12 atoms, 96 k-points, 2 steps) to 3.1 min (24 atoms, 48 k-points, 2 steps) on 16 vCPUs (Intel Xeon), summing to 10 min.", "r²SCAN+U single point with band energies, 4 runs (12 atoms, spin-polarised): from 30 s (16 k-points, bands at 19 k-points) to 56 s (96 k-points, bands at 72 k-points) on 16 vCPUs (Intel Xeon), summing to 3.1 min.", "r²SCAN+U+SOC single point with band energies (12 atoms, 16 k-points, bands at 19 k-points): 3.8 min on 16 vCPUs (Intel Xeon).", "Together these used 5.7 vCPU-hours."]}}